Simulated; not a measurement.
{"formula": "Co2TiGa", "space_group": "Fm-3m", "property": "magnetocrystalline anisotropy and orbital moments", "method": {"name": "r²SCAN with spin–orbit coupling, in the projected form, by second variation, summed by tetrahedra", "program": "dft", "known_error": "On 20 ferromagnetic metals in our tests, given their measured structures and orders, it had the measured easy direction for 16 and the anisotropy constant within a factor of two for 10, but another order can reverse its sign. r²SCAN has no unique form for spins that can tilt. On 60 random magnets with small cells, in the DFT code but with smearing, older PAW data and coarser k-meshes, the spin–orbit part in its multicollinear form, which we trust less, differed from the projected form's by a median of 21%, and had the other sign for 6. In the projected form, second variation came within 10% of self-consistent runs for 56 of the 58 of those that had both."}, "notes": ["The anisotropy is for 0 K, and includes the dipolar energy. We haven't tested the orbital moments against measurements.", "The remaining notes are on the crystal's structure and ground state.", "r²SCAN can give a metal moments that are too large, or that the real one lacks, and can choose the wrong order."], "caution": "The crystal's structure or ground state is in some doubt; see the notes after the results.", "values": {"anisotropy_constant_MJ_per_m3": -0.61, "anisotropy_energy_meV_per_magnetic_atom": -0.093, "easy_plane_at_right_angles_to": "c", "direction_is_clear_of_the_k_point_error": true, "orbital_moments_μB": {"spins along c": {"Co": 0.039}, "spins along a": {"Co": 0.041}}}, "structure": {"cell": {"a": 5.817}, "sites": [["Co", "8c", 0.25, 0.25, 0.25], ["Ti", "4a", 0, 0, 0], ["Ga", "4b", 0.5, 0.5, 0.5]], "relaxed_in": "r²SCAN", "starting_structure": "a measured one from the Crystallography Open Database"}, "ground_state": {"method": "r²SCAN", "program": "dft", "energy_above_hull_meV_per_atom": 0, "magnetic_order": "antiferromagnetic"}, "notes_on_the_results": {"notes": ["In the calculated order, spins are opposed in 1/3 of the Co–Co pairs at 2.91 Å and in 2/3 at 4.11 Å. The real crystal's pattern can be another.", "Spin–orbit coupling is added to the collinear state by second variation. In r²SCAN the spin moments within atomic spheres are Co ±1.19 μB.", "The spins lie in the plane at right angles to c. Along c they cost 0.093 meV per magnetic atom more, so K = −0.61 MJ/m³, to within about 0.02 from the k-points and how they are summed. The order has less symmetry than the crystal, and this is for the domain whose spins are reversed by the shortest step along [011] and kept by that along [110].", "In meV per magnetic atom, the energy along a less that along c is made of −0.078 from spin–orbit coupling in second variation with smearing, +0.002 from removing the smearing and −0.017 from the dipolar fields between the atoms (without a sample's shape). Half the change in each element's spin–orbit energy is Co −0.080, Ti −0.002, Ga +0.005. That splits what two elements cause together equally between them, and would add up to the first part if second order were exact.", "Orbital moments are means over a site's atoms, projected on orthogonalised (Löwdin) atomic orbitals, in second variation, and positive where parallel to the atom's spin.", "The dipolar part is summed over the spin density of the run without spin–orbit coupling. It leaves out each atom's field on itself, taking an atom to be all the points that lie nearest to it. With touching spheres as the atoms, it would be −0.016 meV per magnetic atom, in place of −0.017.", "In its projected form, r²SCAN sees the spin density only along the direction that is being tested, so a tilt of the spins away from that direction has no exchange field.", "The finest k-mesh has 4,536 points. The directions' energies are summed on it by tetrahedra, which have no smearing but converge more slowly with the k-mesh. The density, the spin and orbital moments and the elements' shares have a Gaussian smearing of 0.1 eV. The PAW data and the cutoff, of 561 eV, are the defaults of the DFT code.", "The remaining notes are on the crystal's structure and ground state.", "In its magnetic order, a distortion strains the crystal by up to 2.5%, which is averaged out in the structure that is given."]}, "run_times": {"this_property": ["r²SCAN single point (8 atoms, 567 k-points, spin-polarised): 12 s on 4 vCPUs (Intel Xeon).", "NumPy and SciPy, dipolar sum over the spin density: 2 s on 4 vCPUs (Intel Xeon).", "r²SCAN single point with force-theorem magnetic anisotropy, continued from the converged state (8 atoms, 567 k-points, 4,536-point k-mesh for the non-self-consistent bands, spin-polarised): 3.1 min on 4 vCPUs (Intel Xeon).", "Together these used 13 vCPU-minutes."]}}